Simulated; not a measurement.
{"formula": "LiMgSeI", "space_group": "R3m", "property": "spin–orbit splittings at the band edges", "method": {"name": "r²SCAN with spin–orbit coupling", "program": "dft", "known_error": "In our tests on 11 semiconductors with no atom heavier than tellurium, r²SCAN's split-off energies were typically 5% under the measured ones (in Carrier and Wei, arXiv:cond-mat/0403409), while its gaps are usually too narrow, and its spin splittings have had only one test against measurement (Sakano et al., arXiv:1205.3005)."}, "notes": ["The bands, and so the gap, were made self-consistent with spin–orbit coupling, with no atom moved.", "The remaining notes are on the crystal's structure and ground state.", "The gap in r²SCAN+rVV10 is typically 20 to 30% too narrow, by our tests.", "With spin–orbit coupling a gap in r²SCAN+rVV10 is usually too narrow, so it needn't be nearer the real one than the gap without."], "structure": {"cell": {"a": 4.271, "c": 21.583}, "sites": [["Li", "3a", 0, 0, 0], ["Mg", "3a", 0, 0, 0.4798], ["Se", "3a", 0, 0, 0.115], ["I", "3a", 0, 0, 0.6121]], "relaxed_in": "r²SCAN+rVV10", "starting_structure": "a calculated one from the Alexandria database"}, "values": {"r²SCAN_gap_without_the_coupling_eV": 3.71, "r²SCAN_gap_with_the_coupling_eV": 3.53, "valence_top_at": "Γ", "conduction_bottom_at": "Γ", "valence_spin_splitting_meV": 0, "valence_spin_splitting_coefficient_α_eV_Å": "under 0.05", "conduction_spin_splitting_meV": 0, "conduction_spin_splitting_coefficient_α_eV_Å": "under 0.05"}, "ground_state": {"method": "r²SCAN+rVV10", "program": "dft", "energy_above_hull_meV_per_atom": 62, "magnetic_order": "none"}, "notes_on_the_results": {"notes": ["Without the coupling, the valence edge at Γ has three levels within 48 meV. With it, the second pair of levels there lies 24 meV lower than the first, and the third 366 meV lower. The closest fit to one threefold level has a split-off energy of 351 meV. That doesn't count as a value, since without the coupling another level lies 441 meV lower, and the coupling here may be strong enough to mingle the two.", "Without the coupling, the conduction edge isn't a threefold level that lies clear of the other bands, so it gets no split-off energy.", "Spins at the valence edge: the band's two branches lie within 1 meV of each other. Near Γ they have no splitting that is linear in k, or one with a coefficient under 0.05 eV Å.", "Spins at the conduction edge: the band's two branches lie within 1 meV of each other. Near Γ they have no splitting that is linear in k, or one with a coefficient under 0.05 eV Å. The fit gives about 0.010, which is too small to be resolved here."]}, "run_times": {"this_property": ["r²SCAN single point, 2 runs (4 atoms): 5 s (108 k-points) and 7 s (392 k-points) on 4 vCPUs (Intel Xeon).", "r²SCAN single point with band energies, 2 runs (4 atoms, 108 k-points): 7 s (bands at 3 k-points) and 12 s (bands at 68 k-points) on 4 vCPUs (Intel Xeon).", "r²SCAN+SOC single point with band energies (4 atoms, 108 k-points, with a search for the band edges over many further k-points): 10 s on 16 vCPUs (Intel Xeon).", "Together these used 4.7 vCPU-minutes."]}}